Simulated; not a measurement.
{"formula": "Na4P2S6", "space_group": "C2/m", "property": "Bader charges", "method": {"name": "r²SCAN, with Bader's analysis of the density", "program": "our DFT code", "known_error": "In our tests on over 100 crystals, our DFT code's and VASP's mean charges of an element differed by 0.01 e in the median, and by about 0.3 e at most, in perchlorates, where our DFT code's match a calculation with all the electrons."}, "notes": ["Sites are numbered by element in the order of the structure's list, and are given only where an element's atoms differ by 0.05 e or more.", "A Bader charge is not an oxidation state: in a salt it's usually smaller, and in an alloy it also counts how the atoms share the space.", "Our own script averages the atoms' charges, and gives any maximum of the density on a bond between two like atoms of a non-metal or metalloid to those atoms.", "The remaining notes are on the crystal's structure and ground state.", "The gap in r²SCAN is typically 20 to 30% too narrow, by our tests."], "caution": "The crystal's structure or ground state is in some doubt; see the notes after the results.", "values": {"mean_charges_e": {"Na": 0.87, "P": 1.37, "S": -1.03}, "charges_of_unlike_sites_e": {"S1": -1.0, "S2": -1.05}, "mean_basin_volumes_Å3": {"Na": 9.5, "P": 11.1, "S": 35.0}}, "structure": {"cell": {"a": 6.747, "b": 11.214, "c": 7.53, "beta": 107.03}, "sites": [["Na", "4g", 0, 0.1627, 0], ["Na", "4h", 0, 0.3159, 0.5], ["P", "4i", 0.4457, 0, 0.8421], ["S", "4i", 0.2947, 0, 0.2426], ["S", "8j", 0.2232, 0.3488, 0.2314]], "relaxed_in": "r²SCAN", "starting_structure": "a calculated one from the Materials Project"}, "ground_state": {"method": "r²SCAN", "program": "our DFT code", "energy_above_hull_meV_per_atom": 0, "magnetic_order": "none"}, "notes_on_the_results": {"notes": ["The remaining notes are on the crystal's structure and ground state.", "Learned potentials relaxed some other structures of this formula and put them higher, and DFT didn't calculate them, so one may still be lower."]}, "run_times": {"this_property": ["Our DFT code, r²SCAN single point with Bader charges (12 atoms, 180 k-points): 6 s on 16 vCPUs (AMD EPYC)."]}}